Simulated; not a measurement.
{"formula": "Sb2S3", "space_group": "Pnma", "property": "a dopant's or impurity's charge states, levels and formation energy", "of": {"defect": "Zr on Sb's site", "site": ["Sb", "4c", 0.3524, 0.25, 0.9652]}, "series": ["Guests on Sb's site in Sb2S3 (Pnma)", "Zr on Sb's site in different crystals"], "results": {"r²SCAN+rVV10": {"method": {"name": "r²SCAN+rVV10 supercell at one k-point, searched from several starting structures in PBEsol, corrected for its size, and set against HSE06's band edges, with the energies of the states that are stable or nearly so from a larger supercell of 120 atoms at four k-points", "program": "VASP 6.6.1 for the supercells and the alignment of the band edges, and our DFT code for the host's permittivities, gap in HSE06 and competing phases, with our own scripts for the search, the relaxations and the size correction", "known_error": "As it's run here, against 33 measured levels of 4d and 5d metals on a site (21 in Si or Ge), this method was 0.18 eV off on average, or 14% of the gap (35% at worst), and mostly too high, where guessing mid-gap is 26% off. Any that it didn't find in the gap (5) count as at its edge. That passed our mark. As it's run here, 16 levels of single donors were 0.12 eV from measured ones on average, or 39% of their mean depth. It gave no value for 4 more, which may be the harder ones. The tests of the method as it's run here weren't blind: the calculation, and our rules for which values count, were refined after results on those cases had been seen, though nothing was fitted to them. With earlier builds and no larger supercell, a blind test missed our pass mark on 20 donors, whose depths were 0.15 eV from measured ones on average (75% of the mean depth). Formation energies were checked only for 8 interstitial 3d metals in Si, and were 0.43 eV (16%) from measured ones on average, and mostly too low.", "formation_energies": "They are VASP's, all lowered by 0.01 eV, which is our DFT code's difference from it on single points at a charge of +1, each with its own elements. That is because VASP's PAW files here are lighter."}, "values": {"host_band_gap_in_HSE06_eV": 1.83, "stable_charges": [1, -1], "transition_levels": [{"charges": "+1/-1", "above_valence_band_eV": 1.4, "below_conduction_band_eV": 0.43}], "formation_energy_with_fermi_level_at_valence_band_top_eV": {"+1": -0.4, "0": 1.13, "-1": 2.4}, "formation_energy_with_fermi_level_in_mid_gap_eV": 0.52, "growth_for_these_energies": {"favours_the_defect": "most", "chemical_potentials_from_elements_at_0_K_eV": {"Zr": -4.34, "Sb": 0.0}, "in_equilibrium_with": ["elemental Sb", "solid ZrS₂ from the Materials Project"]}, "capture_of_a_carrier": {"check_of_the_relaxation_energy": {"method": "r²SCAN+rVV10 in VASP, on its own structures, corrected for each cell's size", "in_the_first_supercell_at_one_k_point_eV": 0.55, "in_120_atoms_with_four_k_points_eV": 0.75}, "doubt": "In r²SCAN+rVV10 a larger supercell with four k-points makes the relaxation energy 36% higher. Neither cell's value is known to be right. This capture's own is the first cell's, so it and the distance, Huang–Rhys factor, barrier and emission that go with it can't be trusted. The zero-phonon line doesn't depend on it.", "charge_before": -1, "captures": "hole", "zero_phonon_line_eV": 1.27, "relaxation_energy_eV": 0.55, "mean_phonon_energy_meV": null, "huang_rhys_factor": null, "classical_barrier_to_nonradiative_capture_eV": null, "emission_peak_if_radiative_eV": null, "emission_width_at_300_K_eV": null}}, "bader_charges": {"method": "Bader's partition of r²SCAN+rVV10's density in our DFT code, on VASP's structures and spins, in units of e. They are usually much smaller than formal charges.", "by_the_cell's_charge": {"+1": {"guest": 2.18, "atom_that_it_replaces": 1.29, "nearest_neighbours": [{"element": "S", "count": 7, "mean_charge": -0.93, "in_the_perfect_crystal": -0.86}]}, "−1": {"guest": 2.15, "atom_that_it_replaces": 1.29, "nearest_neighbours": [{"element": "S", "count": 7, "mean_charge": -0.94, "in_the_perfect_crystal": -0.86}]}}}, "second_code": {"method": "Our DFT code repeated the stable states in r²SCAN+rVV10 as single points on VASP's structures and spins, with its own PAW files and its own energies of the elements. It then searched each for a lower electronic state, with the spin free and the atoms held. The structures, the band edges, any change in a larger supercell and any hydrogen-like estimate are taken from the first calculation, so those aren't checked.", "levels_above_valence_band": {"(+1/−1)": {"VASP_eV": 1.4, "dft_eV": 1.41, "difference_as_percent_of_the_gap": 0.8}}, "formation_energy_from_the_elements_in_mid_gap": {"VASP_eV": -3.81, "dft_eV": -3.82, "difference_as_percent": -0.3}, "search_by_charge": {"+1": "It found no state more than 0.05 eV lower.", "−1": "It found no state more than 0.05 eV lower."}}}, "HSE06": {"method": {"name": "HSE06 supercell at one k-point, with the atoms relaxed from where r²SCAN+rVV10 left them after a search in PBEsol, and corrected for its size, with r²SCAN+rVV10's changes of energy in a larger supercell of 120 atoms at four k-points", "program": "Our DFT code, after the semilocal runs in VASP 6.6.1, with our own scripts for the search, the relaxations and the size correction", "known_error": "As it's run here, against 33 measured levels of 4d and 5d metals on a site (21 in Si or Ge), this method was 0.12 eV off on average, or 10% of the gap (32% at worst), and mostly too high, where guessing mid-gap is 26% off. Any that it didn't find in the gap (6) count as at its edge. That passed our mark. As it's run here, 19 levels of single donors were 0.10 eV from measured ones on average, or 32% of their mean depth. It gave no value for 1 more, which may be the harder ones. The tests of the method as it's run here weren't blind: the calculation, and our rules for which values count, were refined after results on those cases had been seen, though nothing was fitted to them. With an earlier build of VASP, no larger supercell and the atoms held, a blind test missed our pass mark on 20 donors, whose depths were 0.13 eV from measured ones on average (59% of the mean depth)."}, "values": {"host_band_gap_eV": 1.84, "stable_charges": [1, -1], "transition_levels": [{"charges": "+1/-1", "above_valence_band_eV": 1.42, "below_conduction_band_eV": 0.41}]}}, "DD-RSH-CAM": {"method": {"name": "DD-RSH-CAM supercell at one k-point, with the atoms relaxed from where r²SCAN+rVV10 left them after a search in PBEsol, and corrected for its size, with r²SCAN+rVV10's changes of energy in a larger supercell of 120 atoms at four k-points", "program": "Our DFT code, after the semilocal runs in VASP 6.6.1, with our own scripts for the search, the relaxations and the size correction", "known_error": "As it's run here, against 31 measured levels of 4d and 5d metals on a site (21 in Si or Ge), this method was 0.17 eV off on average, or 13% of the gap (32% at worst), and mostly too high, where guessing mid-gap is 25% off. Any that it didn't find in the gap (6) count as at its edge. That passed our mark. It gave no value for 2 more. As it's run here, 20 levels of single donors were 0.15 eV from measured ones on average, or 50% of their mean depth, and mostly too deep. The tests of the method as it's run here weren't blind: the calculation, and our rules for which values count, were refined after results on those cases had been seen, though nothing was fitted to them. With an earlier build of VASP, no larger supercell and the atoms held, a blind test missed our pass mark on 17 donors, whose depths were 0.19 eV from measured ones on average (79% of the mean depth)."}, "values": {"host_band_gap_eV": 1.81, "stable_charges": [1, -1], "transition_levels": [{"charges": "+1/-1", "above_valence_band_eV": 1.41, "below_conduction_band_eV": 0.4}]}}}, "agreement": "The functionals r²SCAN+rVV10, HSE06 and DD-RSH-CAM agree that this defect can turn positive (a donor level) or negative (an acceptor level), and that it is stable at a charge of +1 and −1. A level counts here however deep it is, and needn't dope the crystal. The one level that can be compared is (+1/−1): r²SCAN+rVV10, HSE06 and DD-RSH-CAM put it 77%, 77% and 78% of the way up their gaps, and differ by 1% of the gap. These results aren't independent: the hybrids start from r²SCAN+rVV10's structures and spins, or from each other's, and try no other charge, and r²SCAN+rVV10 takes HSE06's band edges.", "formation_energy_from_the_elements_in_mid_gap": {"about": "The guest comes from its element at 0 K, and any atom that it replaces returns to its own, so no compound limits their chemical potentials. The Fermi level is in the middle of HSE06's gap, and each method has its own lowest charge there. The elements have r²SCAN's structures and magnetic orders in each method, but for weak moments and moves worth under 0.05 eV, and any change that r²SCAN found in a larger supercell is added in each. Unless it's noted otherwise, the r²SCAN and rev-vdW-DF2 values are VASP's, shifted by our DFT code's difference from it on single points in r²SCAN. The HSE06 value comes from the same code and supercells as its levels, with no dispersion forces. The rev-vdW-DF2 value comes from single points in VASP on r²SCAN's structures and spins, at each charge within 0.5 eV of the lowest in r²SCAN. HSE06's and rev-vdW-DF2's formation energies haven't been checked against measurements. HSE06's value rests on elemental Zr, and a hybrid is poorly suited to a metal with partly filled d bands.", "r²SCAN+rVV10": {"program": "VASP, shifted towards our DFT code", "charge": 1, "energy_eV": -3.82}, "HSE06": {"program": "our DFT code", "charge": 1, "energy_eV": -3.91, "by_charge_with_fermi_level_at_valence_band_top_eV": {"+1": -4.83, "−1": -1.98}}, "rev-vdW-DF2": {"program": "VASP, shifted towards our DFT code", "charge": 1, "energy_eV": -3.36}, "agreement": {"on_the_sign": "they agree", "spread_eV": 0.55, "spread_as_percent_of_the_mean_size": 15}}, "explaining_quantities": {"about": "These are for the first supercell, and the charges that came out stable, except those whose energy is only an estimate. Each functional relaxes from the last one's structure, and stops once it's predicted to gain under 8 meV more (16 in r²SCAN, after its first step), so distances may be a few hundredths of an Å off its own minimum, or still the last one's. One k-point can split bonds that should be equal, by as much as 6% for a soft centre in a narrow gap, and so a splitting of that size doesn't show a real distortion. A guest's move off its site may be false too. Orbitals are Kohn–Sham ones at the supercell's one k-point, which misses the band edges, and count from that functional's own valence-band top with no correction for the cell's charge, so they aren't transition levels. The nearest atoms needn't all be bonded.", "host_band_edges_on_r²SCAN+rVV10's_structure_with_the_mean_potentials_aligned": {"r²SCAN+rVV10": {"valence_band_top_eV": 0.0, "conduction_band_bottom_eV": 1.45}, "HSE06": {"valence_band_top_eV": -0.23, "conduction_band_bottom_eV": 1.6}}, "host_static_permittivity_in_r²SCAN_principal_values": [11.1, 76.5, 126.2], "r²SCAN+rVV10": {"moments_and_shares": "within VASP's atomic spheres", "nearest_atoms_of_the_replaced_atom_Å": {"S": [2.47, 2.68, 2.68, 2.84, 2.84]}, "by_charge": {"+1": {"nearest_atoms_Å": {"S": [2.6, 2.64, 2.66, 2.66, 2.69, 2.71, 2.92]}, "guest_off_its_site_Å": 0.34, "largest_move_of_a_host_atom_Å": 0.44, "the_cell's_moment_μB": 0, "highest_filled_orbital": {"eV": -0.14, "percent_on_the_guest": 1}, "lowest_empty_orbital": {"eV": 1.66, "percent_on_the_guest": 26}}, "-1": {"nearest_atoms_Å": {"S": [2.62, 2.65, 2.66, 2.67, 2.68, 2.7, 2.71]}, "guest_off_its_site_Å": 0.32, "largest_move_of_a_host_atom_Å": 0.54, "the_cell's_moment_μB": 0, "highest_filled_orbital": {"eV": 0.32, "percent_on_the_guest": 3}, "lowest_empty_orbital": {"eV": 1.68, "percent_on_the_guest": 9}}}}, "HSE06": {"moments_and_shares": "Hirshfeld's and Voronoi's, in our DFT code", "nearest_atoms_of_the_replaced_atom_Å": {"S": [2.44, 2.67, 2.67, 2.82, 2.83]}, "by_charge": {"+1": {"nearest_atoms_Å": {"S": [2.59, 2.62, 2.62, 2.63, 2.66, 2.68, 2.95]}, "guest_off_its_site_Å": 0.33, "largest_move_of_a_host_atom_Å": 0.57, "the_cell's_moment_μB": 0, "highest_filled_orbital": {"eV": -0.17, "percent_on_the_guest": 1}, "lowest_empty_orbital": {"eV": 2.16, "percent_on_the_guest": 12}}, "-1": {"nearest_atoms_Å": {"S": [2.59, 2.61, 2.65, 2.65, 2.66, 2.68, 2.69]}, "guest_off_its_site_Å": 0.34, "largest_move_of_a_host_atom_Å": 0.58, "the_cell's_moment_μB": 0, "highest_filled_orbital": {"eV": 0.29, "percent_on_the_guest": 2}, "lowest_empty_orbital": {"eV": 2.12, "percent_on_the_guest": 4}}}}, "DD-RSH-CAM": {"moments_and_shares": "Hirshfeld's and Voronoi's, in our DFT code", "nearest_atoms_of_the_replaced_atom_Å": {"S": [2.44, 2.67, 2.67, 2.82, 2.83]}, "by_charge": {"+1": {"nearest_atoms_Å": {"S": [2.59, 2.62, 2.63, 2.63, 2.65, 2.68, 2.95]}, "guest_off_its_site_Å": 0.32, "largest_move_of_a_host_atom_Å": 0.56, "the_cell's_moment_μB": 0, "highest_filled_orbital": {"eV": -0.18, "percent_on_the_guest": 1}, "lowest_empty_orbital": {"eV": 2.13, "percent_on_the_guest": 10}}, "-1": {"nearest_atoms_Å": {"S": [2.59, 2.61, 2.65, 2.65, 2.65, 2.68, 2.69]}, "guest_off_its_site_Å": 0.34, "largest_move_of_a_host_atom_Å": 0.58, "the_cell's_moment_μB": 0, "highest_filled_orbital": {"eV": 0.29, "percent_on_the_guest": 2}, "lowest_empty_orbital": {"eV": 2.1, "percent_on_the_guest": 4}}}}}, "structure": {"host": {"relaxed_in": "r²SCAN+rVV10", "relaxed_by": "our DFT code", "cell": {"a": 11.467, "b": 3.841, "c": 11.223}, "sites": [["Sb", "4c", 0.029, 0.25, 0.1735], ["Sb", "4c", 0.3524, 0.25, 0.9652], ["S", "4c", 0.0497, 0.25, 0.6223], ["S", "4c", 0.2047, 0.25, 0.3092], ["S", "4c", 0.3759, 0.25, 0.561]], "starting_structure": "a calculated one from the Materials Project"}, "defect_in_r²SCAN+rVV10": {"supercell_vectors_Å": [[0.0, 0.0, -11.223], [0.0, -11.467, 0.0], [-11.522, 0.0, 0.0]], "the_16_nearest_atoms_from_the_guest_by_charge_Å": {"+1": [["S", 0.03, 2.34, -1.13], ["S", -1.82, -0.43, -1.86], ["S", -1.81, 1.24, 1.5], ["S", 1.85, -0.42, -1.88], ["S", 1.85, 1.26, 1.49], ["S", 1.6, -2.06, 0.72], ["S", -1.8, -2.16, 0.79], ["Sb", 3.84, 0.21, -0.19], ["Sb", -3.85, 0.22, -0.19], ["Sb", -0.03, -3.33, 2.12], ["S", -0.03, -1.38, 3.71], ["Sb", -1.81, 3.53, 0.51], ["Sb", 1.89, 3.56, 0.5], ["Sb", -1.87, 1.59, -3.38], ["Sb", 1.9, 1.6, -3.38], ["Sb", 0.03, 2.32, 3.91]], "-1": [["S", 1.66, -1.9, 0.72], ["S", -1.66, -1.91, 0.77], ["S", -1.83, -0.34, -1.9], ["S", 1.84, -0.33, -1.91], ["S", 0.01, 2.43, -1.11], ["S", -1.82, 1.32, 1.49], ["S", 1.85, 1.33, 1.48], ["Sb", 0.02, -3.21, 2.0], ["Sb", -3.83, 0.31, -0.24], ["Sb", 3.83, 0.32, -0.23], ["S", 0.04, -1.38, 3.81], ["Sb", -1.81, 3.62, 0.5], ["Sb", 1.85, 3.63, 0.48], ["Sb", 1.88, 1.69, -3.41], ["Sb", -1.89, 1.69, -3.41], ["Sb", 0.03, 2.32, 3.9]]}}}, "notes": {"on all the methods": ["Charges from +1 to −1 were calculated, in a supercell of 60 atoms whose images lie 11.2 Å apart. There, at one mean-value k-point, away from Γ, VASP relaxed 61 defect structures with PBEsol, and then, with r²SCAN+rVV10, the best at each charge that the defect held. A relaxation stops, often at its first step in the second functional, once it is predicted to gain under 4 meV more in the first or 8 meV in the second (16 after its first step), and that gain is counted. One that runs out of steps may have up to 50 meV left. The size correction (after Kumagai and Oba) uses a static permittivity of 11 to 126 by axis. Of the structures in PBEsol, 20 began from random distortions on the reported site, at charges of +1, 0 and −1. Where PBEsol left other forms near the best there, the lowest few were relaxed in r²SCAN+rVV10 too. Last, two in PBEsol began from the best structure of a nearby charge. That stage found no clearly lower state that is counted. Since the first supercell's size can decide between close structures, one more of them, at a charge of −1, was relaxed in r²SCAN+rVV10 in a larger one too. No clearly lower state came of that. Each of two sites of Sb had its own search through the charges. The numbers here are for the site Sb2, on which the defect costs least in r²SCAN+rVV10, to within 0.05 eV, at a charge of −1.", "The levels on the other site are only for information, and are from r²SCAN+rVV10's energies in the first supercell, counted from HSE06's valence-band top. On Sb1 it costs 0.19 eV more in mid-gap, and has (+1/−1) at 1.35 eV, though that isn't settled. On Sb1 the levels aren't settled, since at a charge of −3 a rearrangement reached the far half of the cell. Started from the same rearrangement, the perfect supercell gains nothing that matters in PBEsol, so the rearrangement is the defect's own, and reaches too far for this cell. So a lower state on another site may have been missed.", "Only the nearest neighbours are listed, so longer bonds may be left out.", "An element's sites are numbered in the order in which the structure lists them.", "Every value leaves out spin–orbit coupling, which in r²SCAN+rVV10 narrows the host's gap by 0.06 eV (4%).", "The host was relaxed with its symmetry kept. On a coarser k-mesh that both codes took, VASP's gap with the supercell's PAW files differs from our DFT code's in HSE06 by −0.042 eV (−2.3%), and in DD-RSH-CAM by −0.082 eV (−4.5%). The conduction-band bottom is set by our DFT code's gap, so depths below it from VASP's cells would change by as much against VASP's own.", "DD-RSH-CAM's share of exact exchange comes from the electronic permittivity in r²SCAN, and wasn't made self-consistent. Fitted to the screening in the random-phase approximation on r²SCAN's bands, its inverse range is 1.24 Å⁻¹.", "The search can still miss a lower structure. In 91 settled defects of a random sample, twelve further random starting structures at each charge that they held lowered the least energy at some Fermi level by over 0.1 eV in 11, in r²SCAN's first supercell. The median of those falls was 0.4 eV (17% of the gap), and the largest 1.9 eV. Counting unstable charges too, 27 of 424 states fell by over 0.1 eV. This record's values include no such further random structures.", "To scale any error here, 0.1 eV is 5.5% of this crystal's gap in HSE06. The tests and other runs of ours that the methods' notes cite mostly used earlier builds of the programs."], "on r²SCAN+rVV10": ["Aligned by the mean electrostatic potential, HSE06's valence-band top lies 0.23 eV below r²SCAN+rVV10's, and its conduction-band bottom 0.15 eV above r²SCAN+rVV10's, whose gap is 1.45 eV with the supercell's settings. Unless it is said below, a deep level stays put while those edges move, so its depth changes by that edge's shift.", "With r²SCAN+rVV10, VASP also relaxed the states that are stable or nearly so in a larger supercell, of 120 atoms whose images lie 16.0 Å apart, and corrected them likewise. That changed their energies by +0.01 eV at +1, −0.01 eV at 0 and +0.25 eV at −1. In that cell they and the perfect crystal were last relaxed with four k-points in place of one, which by itself changed their energies by up to 0.01 eV. The results include those changes, while the structures and the relaxation that follows a capture are the first cell's. Any other charge takes the change of the nearest one that was repeated. Counting from the valence-band top, the first cell alone gave (+1/−1) at 1.28 eV. A still larger cell might move (+1/−1) by up to as much again, either way.", "The level (+1/−1) takes more than one electron at once (negative U), and there the charge 0 lies 0.13 eV higher.", "At a charge of +1, it has 7 S at 2.60 to 2.92 Å, where Sb had 5 S at 2.47 to 2.84 Å, and lies 0.3 Å off the site. At a charge of −1, it has 7 S at 2.62 to 2.71 Å, where Sb had 5 S at 2.47 to 2.84 Å, and lies 0.3 Å off the site.", "At a charge of −1 the defect can capture a hole from the valence-band top, which frees 1.27 eV. The atoms then move, by 10.1 amu^½ Å in mass-weighted distance, and give 0.55 eV to phonons. Of that relaxation, 0.05 eV is the correction for the cell's size, mostly for the ions' polarisation beyond it. The motion and its forces are only those within the cell. Any error in HSE06's gap passes into these energies. This capture is at the level (0/−1), 1.27 eV above the valence-band top and 0.56 eV below the conduction-band bottom. That isn't among the levels above, since the state at a charge of 0 misses being stable by 0.13 eV where it comes nearest. In that state, with one unpaired electron and 52% of the atoms' spin on one Sb, it has 7 S at 2.56 to 3.11 Å, where Sb had 5 S at 2.47 to 2.84 Å, and one S atom has moved 0.8 Å towards the defect's site. With the atoms held, the captured hole's level lies near its band as the supercell's own run has that, which needn't be at the edge from which these energies count. So it may be mixed with that band's states, which would weaken the forces, and the phonons' energy, the Huang–Rhys factor and any emission's width aren't settled. This isn't the light of a transition within Zr's own d or f shells, which wasn't calculated. In our tests of an earlier version of this method in GaN, emission peaks were 0.15 to 0.9 eV too low, or 4 to 26% of its gap. In r²SCAN+rVV10 a larger supercell with four k-points makes the relaxation energy 36% higher. Neither cell's value is known to be right. This capture's own is the first cell's, so it and the distance, Huang–Rhys factor, barrier and emission that go with it can't be trusted. The zero-phonon line doesn't depend on it.", "Where Zr has a partly filled d or f shell, its levels are less sure, since r²SCAN misplaces such a shell.", "With the Fermi level less than 0.40 eV above the valence-band top its energy is below zero, so it would form until it had pushed the Fermi level back.", "The chemical potentials rest on energies at 0 K in r²SCAN+rVV10, by our DFT code, of the elements, the host and any competing phases, each relaxed within its symmetry and searched for lower magnetic states in small cells. Those phases were picked from lists of known and predicted crystals by earlier calculations and learned potentials' estimates, so one may have been missed. Unmeasured cells that seem to be only the host with a little of the guest weren't counted."], "on HSE06": ["Our DFT code then relaxed the perfect cell and three of the defect's structures in HSE06, on the same lattice but without dispersion forces. The perfect cell's atoms moved by up to 0.03 Å, which gained 0.14 eV, and the defect's structures were given the same moves beforehand. The valence-band top and the gap of 1.84 eV are HSE06's by our DFT code for the crystal's own cell, whose atoms were relaxed likewise, but on a k-mesh and with its symmetry kept. That widened the gap by 0.01 eV.", "At each structure's end our DFT code searched for a lower electronic state, with the net spin free. The atoms were held in that search, so it can miss a state that is lower only once they have moved. For the states that count it found none more than 0.03 eV lower.", "With r²SCAN+rVV10, VASP also relaxed the states that are stable or nearly so in a larger supercell, of 120 atoms whose images lie 16.0 Å apart, and corrected them likewise. That changed their energies by +0.01 eV at +1, −0.01 eV at 0 and +0.25 eV at −1. In that cell they and the perfect crystal were last relaxed with four k-points in place of one, which by itself changed their energies by up to 0.01 eV. HSE06 wasn't run in that cell, and its energies at those charges are given the same changes. A still larger cell might move a level by up to as much again, either way. Any other charge takes the change of the nearest one that was repeated.", "As the Fermi level rises through the gap, the defect's charge goes from +1 to −1. (+1/−1) lies 1.42 eV above the valence-band top and 0.41 eV below the conduction-band bottom. It takes more than one electron at once (negative U), and there the charge 0 lies 0.17 eV higher.", "Counting from the valence-band top, the study from r²SCAN+rVV10's energies, in HSE06's gap of 1.83 eV on r²SCAN's structure, has (+1/−1) at 1.40 eV.", "At a charge of +1, it has 7 S at 2.59 to 2.95 Å, where Sb had 5 S at 2.43 to 2.83 Å, and lies 0.3 Å off the site. At a charge of −1, it has 7 S at 2.59 to 2.69 Å, where Sb had 5 S at 2.43 to 2.83 Å, and lies 0.3 Å off the site.", "The defect's own relaxation in HSE06 gained 0.07 eV at +1, 0.03 eV at 0 and 0.04 eV at −1.", "The following capture's numbers are only for information, and aren't settled, since one of its two states isn't counted as stable. At a charge of −1 the defect can capture a hole from the valence-band top, which frees 1.26 eV. The atoms then move, by 10.2 amu^½ Å in mass-weighted distance, and give 0.66 eV to phonons, so the emission peaks at 0.59 eV. Of that relaxation, 0.04 eV is the correction for the cell's size, mostly for the ions' polarisation beyond it. The motion and its forces are only those within the cell. By the forces that set off that motion, the phonons' mean energy is 13 meV, and so the Huang–Rhys factor is 50. That makes the band 0.22 eV wide at half its height in the cold, and 0.44 eV at 300 K. The two states' parabolas cross 0.13 eV up, which is the classical barrier to capture without light. Any error in HSE06's gap passes into these energies. This capture is at the level (0/−1), 1.26 eV above the valence-band top and 0.58 eV below the conduction-band bottom. That isn't among the levels above, since the state at a charge of 0 misses being stable by 0.17 eV where it comes nearest. In that state, with one unpaired electron and 55% of the atoms' spin on one Sb, it has 6 S at 2.52 to 2.68 Å, where Sb had 5 S at 2.43 to 2.83 Å, and one S atom has moved 0.9 Å towards the defect's site.", "Where Zr has a partly filled d or f shell, its levels are less sure, since its starting structures and spins come from semilocal functionals, and a hybrid too can misplace such a shell."], "on DD-RSH-CAM": ["Our DFT code then relaxed the perfect cell and three of the defect's structures in DD-RSH-CAM, on the same lattice but without dispersion forces. The perfect cell's atoms moved by up to 0.03 Å, which gained 0.10 eV, and the defect's structures were given the same moves beforehand. The valence-band top and the gap of 1.81 eV are DD-RSH-CAM's by our DFT code for the crystal's own cell, whose atoms were relaxed likewise, but on a k-mesh and with its symmetry kept. That widened the gap by 0.01 eV. DD-RSH-CAM's share of exact exchange falls from 100% at short range to 9% at long range, which is the inverse of the crystal's electronic permittivity, and is half way between at 0.4 Å.", "At each structure's end our DFT code searched for a lower electronic state, with the net spin free. The atoms were held in that search, so it can miss a state that is lower only once they have moved. For the states that count it found none more than 0.03 eV lower.", "With r²SCAN+rVV10, VASP also relaxed the states that are stable or nearly so in a larger supercell, of 120 atoms whose images lie 16.0 Å apart, and corrected them likewise. That changed their energies by +0.01 eV at +1, −0.01 eV at 0 and +0.25 eV at −1. In that cell they and the perfect crystal were last relaxed with four k-points in place of one, which by itself changed their energies by up to 0.01 eV. DD-RSH-CAM wasn't run in that cell, and its energies at those charges are given the same changes. A still larger cell might move a level by up to as much again, either way. Any other charge takes the change of the nearest one that was repeated.", "As the Fermi level rises through the gap, the defect's charge goes from +1 to −1. (+1/−1) lies 1.41 eV above the valence-band top and 0.40 eV below the conduction-band bottom. It takes more than one electron at once (negative U), and there the charge 0 lies 0.16 eV higher.", "Counting from the valence-band top, the study from r²SCAN+rVV10's energies, in HSE06's gap of 1.8 eV, has (+1/−1) at 1.40 eV. That puts (+1/−1) 0.43 eV below HSE06's conduction-band bottom.", "At a charge of +1, it has 7 S at 2.59 to 2.95 Å, where Sb had 5 S at 2.44 to 2.83 Å, and lies 0.3 Å off the site. At a charge of −1, it has 7 S at 2.59 to 2.69 Å, where Sb had 5 S at 2.44 to 2.83 Å, and lies 0.3 Å off the site.", "The defect's own relaxation in DD-RSH-CAM gained 0.06 eV at +1, 0.03 eV at 0 and 0.03 eV at −1.", "The following capture's numbers are only for information, and aren't settled, since one of its two states isn't counted as stable. At a charge of −1 the defect can capture a hole from the valence-band top, which frees 1.25 eV. The atoms then move, by 10.1 amu^½ Å in mass-weighted distance, and give 0.62 eV to phonons, so the emission peaks at 0.62 eV. Of that relaxation, 0.05 eV is the correction for the cell's size, mostly for the ions' polarisation beyond it. The motion and its forces are only those within the cell. By the forces that set off that motion, the phonons' mean energy is 13 meV, and so the Huang–Rhys factor is 49. That makes the band 0.21 eV wide at half its height in the cold, and 0.43 eV at 300 K. The two states' parabolas cross 0.16 eV up, which is the classical barrier to capture without light. Any error in DD-RSH-CAM's gap passes into these energies. This capture is at the level (0/−1), 1.25 eV above the valence-band top and 0.57 eV below the conduction-band bottom. That isn't among the levels above, since the state at a charge of 0 misses being stable by 0.16 eV where it comes nearest. In that state, with one unpaired electron and 52% of the atoms' spin on one Sb, it has 6 S at 2.52 to 2.67 Å, where Sb had 5 S at 2.44 to 2.83 Å, and one S atom has moved 0.9 Å towards the defect's site.", "Where Zr has a partly filled d or f shell, its levels are less sure, since its starting structures and spins come from semilocal functionals, and a hybrid too can misplace such a shell."]}, "run_times": ["HSE06 single point, with a search for lower states, in our DFT code, 2 runs (60 atoms): 132 to 216 s each on 8 vCPUs (AMD EPYC).", "HSE06 relaxation, with a search for lower states, in our DFT code (60 atoms): 11 s on one H100.", "HSE06 band edges of the host in our DFT code, 2 runs (20 atoms): 21 to 49 s each on 16 vCPUs (AMD EPYC, Intel Xeon).", "HSE06 relaxation of the host's own cell in our DFT code (20 atoms): 162 s on 8 vCPUs (Intel Xeon).", "HSE06 relaxation, with a search for lower states, in our DFT code, 3 runs (60 atoms): 261 to 641 s each on 8 vCPUs (Intel Xeon).", "DD-RSH-CAM single point, with a search for lower states, in our DFT code, 2 runs (60 atoms): 189 to 357 s each on 8 vCPUs (AMD EPYC).", "DD-RSH-CAM relaxation, with a search for lower states, in our DFT code, 4 runs (60 atoms): 157 to 868 s each on 8 vCPUs (AMD EPYC, Intel Xeon).", "DD-RSH-CAM band edges of the host in our DFT code, 2 runs (20 atoms): 25 to 55 s each on 16 vCPUs (AMD EPYC, Intel Xeon).", "DD-RSH-CAM relaxation of the host's own cell in our DFT code (20 atoms): 129 s on 8 vCPUs (AMD EPYC).", "HSE06 single point of a reference in our DFT code, 2 runs (2 atoms): 18 s each on 8 vCPUs (AMD EPYC).", "r²SCAN+rVV10 single point, with a search for lower states, in our DFT code, 3 runs (60 atoms): 49 to 120 s each on 8 vCPUs (AMD EPYC, Intel Xeon).", "r²SCAN+rVV10 single point of a reference in our DFT code, 2 runs (2 atoms): 6 to 17 s each on 8 vCPUs (Intel Xeon)."]}